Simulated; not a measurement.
{"material": "amorphous Al₀.₈Be₀.₂O₁.₄ on GaN", "family": "amorphous insulators on GaN and silicon carbide", "design": {"channel": "GaN", "host": "Al", "guest": "Be", "share": 0.2, "nitrogen": 0}, "what": "one periodic stack of amorphous Al₀.₈Be₀.₂O₁.₄ and GaN(0001), with two interfaces", "formula": "Al44Be11Ga120H18N120O86", "method": "Quenched from the melt with the learned potential PET-MAD, and partly relaxed in r²SCAN with the channel's inner planes held. The barriers use this stack's line-up, HSE06 edges for the channel, and dielectric-dependent PBE0 edges for the vibrating glass. The channel is two mirrored halves, whose backs are capped with hydrogen and face each other across a gap.", "check_against_measurements": {"summary": "Barriers for holes were compared with 18 photoemission values from three groups, mostly of simple oxides on GaN. A change of insulator within one group's values was 0.63 eV off, against 1.03 eV for predicting no change, but among the metal oxides alone it was hardly better than predicting no change. Barriers for electrons failed the same check (1.6 eV off, no better than no change), and oxynitrides, the interface's own dipole and the other properties are unchecked.", "properties": {"barrier for holes": {"bar": "missed, with an error in a change of 0.63 eV, where 0.5 was allowed and predicting no change gives 1.03", "least_change_taken_as_resolved": "0.65 eV"}}, "failed": {"barrier for electrons": "an error in a change of 1.63 eV, against a bar of 0.50 and 1.60 for predicting no change"}}, "known_limit": "Against 12 measured cases on GaN and SiC, ten of this method's conduction edges were within about 0.8 eV, as often high as low. MgO's was about 3 eV too low, and that of an oxide of Al and Ti 1.5 eV too high. So a change in the barrier for electrons between insulators was no better than predicting none.", "caveats": ["By our own rule, a cell is partly crystallised if its cations' strongest Bragg peak is over half a perfect crystal's. Glassy ones have 0.15 to 0.4 of it, and some lie between.", "The hybrid's gaps of these glasses can miss those of real films by about 2 eV either way. Silica's is 9.9 eV against a measured 8.9 (Afanas'ev and Stesmans, 2000), and MgO's barriers on GaN are 2.3 eV for holes and 0.1 for electrons, against a measured 1.2 and 2.8 (Supardan and colleagues, 2019)."], "against_photoemission": "This very pair wasn't compared. In the check's Al₂O₃ on GaN, the insulator's conduction edge over the channel's valence edge is 0.13 eV above the median of 3 series of measurements (whose values span 0.8 eV), and the barrier for holes is within 0.1 eV of the median of 2 series of measurements (whose values span 0.8 eV). This design may miss by another amount.", "quench_ps": 13.8, "partly_crystallised": false, "strongest_bragg_peak_of_the_cations": 0.176, "barriers_ev": {"electrons": 3.507, "holes": 0.671}, "r2scan_gap_at_one_k_point_ev": 0.914, "largest_force_left_ev_angstrom": 0.102, "structure_from_learned_potential": {"lattice_angstrom": [[9.567, 5.524, 0.0], [-9.567, 5.524, 0.0], [0.0, 0.0, 47.499]], "sites_fractional": [["Ga", 0.9969, 0.5044, 0.5903], ["Ga", 0.1691, 0.8412, 0.5934], ["Ga", 0.9999, 0.0042, 0.5894], ["Ga", 0.1736, 0.342, 0.5904], ["Ga", 0.3323, 0.6716, 0.5905], ["Ga", 0.3359, 0.1701, 0.5896], ["Ga", 0.5012, 0.4987, 0.5852], ["Ga", 0.6667, 0.8368, 0.5877], ["Ga", 0.5071, 0.0041, 0.5928], ["Ga", 0.6597, 0.3259, 0.5911], ["Ga", 0.831, 0.6693, 0.5894], ["Ga", 0.8346, 0.1665, 0.5923], ["N", 0.1652, 0.6727, 0.5783], ["N", 0.3373, 0.0019, 0.5786], ["N", 0.1688, 0.1728, 0.5771], ["N", 0.3362, 0.5077, 0.576], ["N", 0.4977, 0.8347, 0.5767], ["N", 0.4993, 0.331, 0.5751], ["N", 0.6682, 0.6693, 0.5754], ["N", 0.8345, 0.0016, 0.5763], ["N", 0.6709, 0.1663, 0.5771], ["N", 0.8281, 0.4986, 0.5783], ["N", 0.0013, 0.8355, 0.578], ["N", 0.003, 0.3388, 0.5786], ["Ga", 0.1666, 0.668, 0.5364], ["Ga", 0.3344, 0.9997, 0.5368], ["Ga", 0.1673, 0.1679, 0.5359], ["Ga", 0.3329, 0.5012, 0.5351], ["Ga", 0.4991, 0.8338, 0.5359], ["Ga", 0.5001, 0.3319, 0.5348], ["Ga", 0.6676, 0.6676, 0.5347], ["Ga", 0.8338, 0.0009, 0.5355], ["Ga", 0.6671, 0.1658, 0.5364], ["Ga", 0.832, 0.499, 0.5363], ["Ga", 0.0009, 0.8338, 0.5363], ["Ga", 0.9999, 0.3334, 0.5366], ["N", 0.0, 0.5, 0.5225], ["N", 0.1667, 0.8333, 0.5225], ["N", 0.0, 0.0, 0.5225], ["N", 0.1667, 0.3333, 0.5225], ["N", 0.3333, 0.6667, 0.5225], ["N", 0.3333, 0.1667, 0.5225], ["N", 0.5, 0.5, 0.5225], ["N", 0.6667, 0.8333, 0.5225], ["N", 0.5, 0.0, 0.5225], ["N", 0.6667, 0.3333, 0.5225], ["N", 0.8333, 0.6667, 0.5225], ["N", 0.8333, 0.1667, 0.5225], ["Ga", 0.0, 0.5, 0.4813], ["Ga", 0.1667, 0.8333, 0.4813], ["Ga", 0.0, 0.0, 0.4813], ["Ga", 0.1667, 0.3333, 0.4813], ["Ga", 0.3333, 0.6667, 0.4813], ["Ga", 0.3333, 0.1667, 0.4813], ["Ga", 0.5, 0.5, 0.4813], ["Ga", 0.6667, 0.8333, 0.4813], ["Ga", 0.5, 0.0, 0.4813], ["Ga", 0.6667, 0.3333, 0.4813], ["Ga", 0.8333, 0.6667, 0.4813], ["Ga", 0.8333, 0.1667, 0.4813], ["N", 0.1667, 0.6667, 0.4679], ["N", 0.3333, 1.0, 0.4679], ["N", 0.1667, 0.1667, 0.4679], ["N", 0.3333, 0.5, 0.4679], ["N", 0.5, 0.8333, 0.4679], ["N", 0.5, 0.3333, 0.4679], ["N", 0.6667, 0.6667, 0.4679], ["N", 0.8333, 1.0, 0.4679], ["N", 0.6667, 0.1667, 0.4679], ["N", 0.8333, 0.5, 0.4679], ["N", 0.0, 0.8333, 0.4679], ["N", 1.0, 0.3333, 0.4679], ["Ga", 0.1667, 0.6667, 0.4267], ["Ga", 0.3333, 1.0, 0.4267], ["Ga", 0.1667, 0.1667, 0.4267], ["Ga", 0.3333, 0.5, 0.4267], ["Ga", 0.5, 0.8333, 0.4267], ["Ga", 0.5, 0.3333, 0.4267], ["Ga", 0.6667, 0.6667, 0.4267], ["Ga", 0.8333, 1.0, 0.4267], ["Ga", 0.6667, 0.1667, 0.4267], ["Ga", 0.8333, 0.5, 0.4267], ["Ga", 0.0, 0.8333, 0.4267], ["Ga", 1.0, 0.3333, 0.4267], ["N", 0.0, 0.5, 0.4132], ["N", 0.1667, 0.8333, 0.4132], ["N", 0.0, 0.0, 0.4132], ["N", 0.1667, 0.3333, 0.4132], ["N", 0.3333, 0.6667, 0.4132], ["N", 0.3333, 0.1667, 0.4132], ["N", 0.5, 0.5, 0.4132], ["N", 0.6667, 0.8333, 0.4132], ["N", 0.5, 0.0, 0.4132], ["N", 0.6667, 0.3333, 0.4132], ["N", 0.8333, 0.6667, 0.4132], ["N", 0.8333, 0.1667, 0.4132], ["Ga", 0.0, 0.5, 0.372], ["Ga", 0.1667, 0.8333, 0.372], ["Ga", 0.0, 0.0, 0.372], ["Ga", 0.1667, 0.3333, 0.372], ["Ga", 0.3333, 0.6667, 0.372], ["Ga", 0.3333, 0.1667, 0.372], ["Ga", 0.5, 0.5, 0.372], ["Ga", 0.6667, 0.8333, 0.372], ["Ga", 0.5, 0.0, 0.372], ["Ga", 0.6667, 0.3333, 0.372], ["Ga", 0.8333, 0.6667, 0.372], ["Ga", 0.8333, 0.1667, 0.372], ["N", 0.1667, 0.6667, 0.3585], ["N", 0.3333, 1.0, 0.3585], ["N", 0.1667, 0.1667, 0.3585], ["N", 0.3333, 0.5, 0.3585], ["N", 0.5, 0.8333, 0.3585], ["N", 0.5, 0.3333, 0.3585], ["N", 0.6667, 0.6667, 0.3585], ["N", 0.8333, 1.0, 0.3585], ["N", 0.6667, 0.1667, 0.3585], ["N", 0.8333, 0.5, 0.3585], ["N", 0.0, 0.8333, 0.3585], ["N", 1.0, 0.3333, 0.3585], ["H", 0.3333, 1.0, 0.337], ["H", 0.1667, 0.1667, 0.337], ["H", 0.3333, 0.5, 0.337], ["H", 0.5, 0.8333, 0.337], ["H", 0.6667, 0.6667, 0.337], ["H", 0.6667, 0.1667, 0.337], ["H", 0.8333, 0.5, 0.337], ["H", 0.0, 0.8333, 0.337], ["H", 1.0, 0.3333, 0.337], ["Ga", 0.9992, 0.501, 0.9993], ["Ga", 0.1692, 0.8336, 0.0016], ["Ga", 0.0047, 0.9983, 0.9994], ["Ga", 0.1657, 0.3293, 0.0009], ["Ga", 0.3288, 0.661, 0.0014], ["Ga", 0.3359, 0.1639, 0.9991], ["Ga", 0.4953, 0.4953, 0.0015], ["Ga", 0.6646, 0.828, 0.0013], ["Ga", 0.5062, 0.9998, 0.0015], ["Ga", 0.6692, 0.3268, 0.9992], ["Ga", 0.8277, 0.6585, 0.0002], ["Ga", 0.8355, 0.1633, 0.0015], ["N", 0.1641, 0.6647, 0.014], ["N", 0.3377, 0.9978, 0.0141], ["N", 0.1683, 0.1648, 0.0139], ["N", 0.3295, 0.4953, 0.0145], ["N", 0.4968, 0.8266, 0.0138], ["N", 0.5035, 0.3313, 0.0124], ["N", 0.6646, 0.6622, 0.0141], ["N", 0.8349, 0.9944, 0.0132], ["N", 0.6713, 0.1665, 0.015], ["N", 0.8324, 0.4961, 0.0134], ["N", 0.9966, 0.8281, 0.0124], ["N", 0.0012, 0.3355, 0.013], ["Ga", 0.166, 0.6662, 0.055], ["Ga", 0.3343, 0.0002, 0.0549], ["Ga", 0.1672, 0.1665, 0.0547], ["Ga", 0.3327, 0.4993, 0.0553], ["Ga", 0.4995, 0.8326, 0.055], ["Ga", 0.5007, 0.3325, 0.0542], ["Ga", 0.6666, 0.6662, 0.055], ["Ga", 0.834, 0.9993, 0.0547], ["Ga", 0.6674, 0.1673, 0.0553], ["Ga", 0.8332, 0.4991, 0.0545], ["Ga", 0.9992, 0.8328, 0.0544], ["Ga", 0.0005, 0.3343, 0.0546], ["N", 0.0, 0.5, 0.0682], ["N", 0.1667, 0.8333, 0.0682], ["N", 0.0, 0.0, 0.0682], ["N", 0.1667, 0.3333, 0.0682], ["N", 0.3333, 0.6667, 0.0682], ["N", 0.3333, 0.1667, 0.0682], ["N", 0.5, 0.5, 0.0682], ["N", 0.6667, 0.8333, 0.0682], ["N", 0.5, 0.0, 0.0682], ["N", 0.6667, 0.3333, 0.0682], ["N", 0.8333, 0.6667, 0.0682], ["N", 0.8333, 0.1667, 0.0682], ["Ga", 0.0, 0.5, 0.1094], ["Ga", 0.1667, 0.8333, 0.1094], ["Ga", 0.0, 0.0, 0.1094], ["Ga", 0.1667, 0.3333, 0.1094], ["Ga", 0.3333, 0.6667, 0.1094], ["Ga", 0.3333, 0.1667, 0.1094], ["Ga", 0.5, 0.5, 0.1094], ["Ga", 0.6667, 0.8333, 0.1094], ["Ga", 0.5, 0.0, 0.1094], ["Ga", 0.6667, 0.3333, 0.1094], ["Ga", 0.8333, 0.6667, 0.1094], ["Ga", 0.8333, 0.1667, 0.1094], ["N", 0.1667, 0.6667, 0.1228], ["N", 0.3333, 1.0, 0.1228], ["N", 0.1667, 0.1667, 0.1228], ["N", 0.3333, 0.5, 0.1228], ["N", 0.5, 0.8333, 0.1228], ["N", 0.5, 0.3333, 0.1228], ["N", 0.6667, 0.6667, 0.1228], ["N", 0.8333, 1.0, 0.1228], ["N", 0.6667, 0.1667, 0.1228], ["N", 0.8333, 0.5, 0.1228], ["N", 0.0, 0.8333, 0.1228], ["N", 1.0, 0.3333, 0.1228], ["Ga", 0.1667, 0.6667, 0.164], ["Ga", 0.3333, 1.0, 0.164], ["Ga", 0.1667, 0.1667, 0.164], ["Ga", 0.3333, 0.5, 0.164], ["Ga", 0.5, 0.8333, 0.164], ["Ga", 0.5, 0.3333, 0.164], ["Ga", 0.6667, 0.6667, 0.164], ["Ga", 0.8333, 1.0, 0.164], ["Ga", 0.6667, 0.1667, 0.164], ["Ga", 0.8333, 0.5, 0.164], ["Ga", 0.0, 0.8333, 0.164], ["Ga", 1.0, 0.3333, 0.164], ["N", 0.0, 0.5, 0.1775], ["N", 0.1667, 0.8333, 0.1775], ["N", 0.0, 0.0, 0.1775], ["N", 0.1667, 0.3333, 0.1775], ["N", 0.3333, 0.6667, 0.1775], ["N", 0.3333, 0.1667, 0.1775], ["N", 0.5, 0.5, 0.1775], ["N", 0.6667, 0.8333, 0.1775], ["N", 0.5, 0.0, 0.1775], ["N", 0.6667, 0.3333, 0.1775], ["N", 0.8333, 0.6667, 0.1775], ["N", 0.8333, 0.1667, 0.1775], ["Ga", 0.0, 0.5, 0.2187], ["Ga", 0.1667, 0.8333, 0.2187], ["Ga", 0.0, 0.0, 0.2187], ["Ga", 0.1667, 0.3333, 0.2187], ["Ga", 0.3333, 0.6667, 0.2187], ["Ga", 0.3333, 0.1667, 0.2187], ["Ga", 0.5, 0.5, 0.2187], ["Ga", 0.6667, 0.8333, 0.2187], ["Ga", 0.5, 0.0, 0.2187], ["Ga", 0.6667, 0.3333, 0.2187], ["Ga", 0.8333, 0.6667, 0.2187], ["Ga", 0.8333, 0.1667, 0.2187], ["N", 0.1667, 0.6667, 0.2322], ["N", 0.3333, 1.0, 0.2322], ["N", 0.1667, 0.1667, 0.2322], ["N", 0.3333, 0.5, 0.2322], ["N", 0.5, 0.8333, 0.2322], ["N", 0.5, 0.3333, 0.2322], ["N", 0.6667, 0.6667, 0.2322], ["N", 0.8333, 1.0, 0.2322], ["N", 0.6667, 0.1667, 0.2322], ["N", 0.8333, 0.5, 0.2322], ["N", 0.0, 0.8333, 0.2322], ["N", 1.0, 0.3333, 0.2322], ["H", 0.3333, 1.0, 0.2537], ["H", 0.1667, 0.1667, 0.2537], ["H", 0.3333, 0.5, 0.2537], ["H", 0.5, 0.8333, 0.2537], ["H", 0.6667, 0.6667, 0.2537], ["H", 0.6667, 0.1667, 0.2537], ["H", 0.8333, 0.5, 0.2537], ["H", 0.0, 0.8333, 0.2537], ["H", 1.0, 0.3333, 0.2537], ["O", 0.7625, 0.6533, 0.8586], ["O", 0.3321, 0.1373, 0.9622], ["Be", 0.918, 0.1477, 0.7542], ["O", 0.6269, 0.612, 0.9123], ["Al", 0.7532, 0.1762, 0.7239], ["O", 0.2186, 0.4049, 0.6286], ["O", 0.2326, 0.983, 0.9115], ["Al", 0.7857, 0.4218, 0.702], ["O", 0.6001, 0.0114, 0.7293], ["O", 0.0653, 0.2466, 0.7661], ["O", 0.8901, 0.8372, 0.9068], ["O", 0.5791, 0.0134, 0.9661], ["Al", 0.6128, 0.9129, 0.8862], ["O", 0.7901, 0.7144, 0.7671], ["O", 0.3369, 0.9538, 0.7312], ["Al", 0.043, 0.0796, 0.7029], ["Al", 0.0158, 0.1649, 0.947], ["O", 0.7662, 0.1971, 0.6834], ["Be", 0.697, 0.7062, 0.7932], ["O", 0.4845, 0.1312, 0.6734], ["Be", 0.6098, 0.9085, 0.9493], ["Al", 0.6404, 0.651, 0.6393], ["Al", 0.2918, 0.8696, 0.8942], ["O", 0.598, 0.4281, 0.7638], ["O", 0.3591, 0.2004, 0.8675], ["Al", 0.0407, 0.5339, 0.7369], ["Al", 0.7162, 0.1565, 0.9438], ["O", 0.7139, 0.317, 0.9609], ["Al", 0.5613, 0.8541, 0.7111], ["Al", 0.3111, 0.4894, 0.9469], ["Be", 0.9215, 0.9785, 0.8934], ["Al", 0.9615, 0.2755, 0.6886], ["Al", 0.8706, 0.1856, 0.8895], ["O", 0.8264, 0.5867, 0.7201], ["O", 0.1066, 0.7068, 0.7251], ["O", 0.3163, 0.6789, 0.6314], ["O", 0.3403, 0.515, 0.9121], ["O", 0.3109, 0.3834, 0.7808], ["O", 0.0085, 0.5373, 0.6305], ["Al", 0.2182, 0.3641, 0.7481], ["Al", 0.1672, 0.0375, 0.6445], ["Al", 0.6399, 0.6454, 0.9479], ["O", 0.6732, 0.7996, 0.7216], ["Al", 0.3398, 0.044, 0.6988], ["Al", 0.4719, 0.9862, 0.755], ["Al", 0.3873, 0.3327, 0.8446], ["O", 0.0172, 0.1075, 0.815], ["O", 0.8515, 0.9882, 0.7672], ["O", 0.374, 0.4775, 0.7239], ["Be", 0.3242, 0.5879, 0.7257], ["Al", 0.0701, 0.172, 0.8494], ["O", 0.1709, 0.8341, 0.9622], ["Al", 0.2168, 0.0466, 0.8775], ["Al", 0.6283, 0.661, 0.8415], ["O", 0.3231, 0.1733, 0.629], ["Al", 0.5576, 0.2303, 0.807], ["O", 0.1824, 0.0491, 0.6819], ["O", 0.494, 0.6324, 0.6613], ["O", 0.8156, 0.2125, 0.7597], ["O", 0.4677, 0.3168, 0.8136], ["O", 0.7885, 0.0084, 0.8769], ["O", 0.1819, 0.5076, 0.7426], ["O", 0.2167, 0.7187, 0.9128], ["Be", 0.1569, 0.8137, 0.6623], ["Al", 0.4811, 0.5818, 0.8901], ["Al", 0.7755, 0.5539, 0.7565], ["O", 0.046, 0.0264, 0.9601], ["O", 0.0607, 0.0442, 0.8719], ["O", 0.7362, 0.8204, 0.816], ["O", 0.7521, 0.456, 0.6687], ["O", 0.5016, 0.0726, 0.8277], ["Al", 0.484, 0.2584, 0.6503], ["O", 0.9952, 0.3514, 0.8081], ["Al", 0.5337, 0.2709, 0.7453], ["O", 0.2233, 0.3112, 0.8346], ["O", 0.7416, 0.3085, 0.809], ["Be", 0.4143, 0.0026, 0.8545], ["Al", 0.1342, 0.2914, 0.8007], ["O", 0.8156, 0.5123, 0.9081], ["Al", 0.8472, 0.9917, 0.8047], ["O", 0.9955, 0.5448, 0.9597], ["O", 0.5153, 0.4861, 0.6241], ["O", 0.8637, 0.1594, 0.9629], ["Al", 0.8232, 0.4878, 0.9448], ["Al", 0.4986, 0.8, 0.6461], ["Al", 0.8728, 0.349, 0.7835], ["O", 0.5084, 0.1489, 0.7719], ["O", 0.6724, 0.2906, 0.7248], ["O", 0.7696, 0.6055, 0.9618], ["O", 0.6112, 0.27, 0.6272], ["O", 0.6484, 0.8018, 0.9618], ["O", 0.1651, 0.3278, 0.9605], ["Al", 0.6157, 0.0831, 0.6616], ["Al", 0.3491, 0.3284, 0.7059], ["O", 0.4076, 0.3497, 0.6706], ["Al", 0.5844, 0.9957, 0.8098], ["O", 0.4683, 0.9432, 0.8791], ["O", 0.4038, 0.2161, 0.7196], ["O", 0.2709, 0.8651, 0.6837], ["O", 0.9645, 0.8964, 0.7186], ["Al", 0.8565, 0.2671, 0.8351], ["O", 0.1647, 0.88, 0.6323], ["O", 0.8094, 0.2679, 0.9153], ["O", 0.002, 0.7172, 0.6728], ["O", 0.9309, 0.4022, 0.7123], ["O", 0.4738, 0.5194, 0.9632], ["O", 0.2811, 0.6248, 0.9629], ["O", 0.5724, 0.9108, 0.6758], ["O", 0.9975, 0.1441, 0.6726], ["O", 0.1098, 0.4326, 0.6752], ["O", 0.5563, 0.7454, 0.8713], ["O", 0.8021, 0.6567, 0.6296], ["Al", 0.1911, 0.9961, 0.9467], ["O", 0.3792, 0.7395, 0.7175], ["O", 0.5272, 0.9715, 0.6301], ["O", 0.0184, 0.0287, 0.6283], ["O", 0.9111, 0.5052, 0.7648], ["O", 0.4916, 0.895, 0.7826], ["O", 0.1765, 0.236, 0.7182], ["O", 0.2538, 0.9228, 0.8613], ["O", 0.8476, 0.148, 0.6296], ["Al", 0.9825, 0.7444, 0.7093], ["Be", 0.7945, 0.3703, 0.8929], ["Al", 0.7948, 0.6674, 0.8938], ["O", 0.6451, 0.802, 0.626], ["O", 0.9744, 0.1381, 0.9123], ["Al", 0.8881, 0.5818, 0.6496], ["Al", 0.3785, 0.4597, 0.6479], ["Al", 0.1661, 0.6804, 0.9467], ["Be", 0.2722, 0.8033, 0.7146], ["Be", 0.9439, 0.104, 0.6429], ["O", 0.5713, 0.5817, 0.8058], ["O", 0.6451, 0.9807, 0.9215], ["O", 0.7581, 0.0788, 0.819], ["O", 0.4821, 0.4998, 0.8588], ["Al", 0.1547, 0.5175, 0.644], ["O", 0.9094, 0.1423, 0.7196], ["Al", 0.8145, 0.8533, 0.7428], ["O", 0.9795, 0.2547, 0.8598], ["O", 0.7836, 0.2934, 0.8659], ["Be", 0.4734, 0.4351, 0.7912]]}, "structure_after_r2scan": {"lattice_angstrom": [[9.567, 5.524, 0.0], [-9.567, 5.524, 0.0], [0.0, 0.0, 47.499]], "sites_fractional": [["Ga", 0.9969, 0.5054, 0.5906], ["Ga", 0.1693, 0.8416, 0.5937], ["Ga", 0.9998, 0.0045, 0.5898], ["Ga", 0.1735, 0.3427, 0.5906], ["Ga", 0.3328, 0.6726, 0.5908], ["Ga", 0.336, 0.1706, 0.59], ["Ga", 0.5009, 0.4994, 0.5856], ["Ga", 0.6665, 0.8371, 0.5881], ["Ga", 0.5078, 0.0051, 0.5933], ["Ga", 0.6593, 0.3266, 0.5914], ["Ga", 0.8307, 0.6699, 0.5898], ["Ga", 0.8362, 0.1682, 0.592], ["N", 0.1655, 0.6734, 0.5783], ["N", 0.3375, 0.0025, 0.5787], ["N", 0.1688, 0.1733, 0.5772], ["N", 0.3363, 0.5084, 0.576], ["N", 0.498, 0.8356, 0.5768], ["N", 0.4989, 0.3318, 0.5751], ["N", 0.6682, 0.6698, 0.5754], ["N", 0.8344, 0.0014, 0.5762], ["N", 0.6711, 0.1672, 0.5772], ["N", 0.8282, 0.4995, 0.5783], ["N", 0.0014, 0.8359, 0.5781], ["N", 0.0043, 0.341, 0.5783], ["Ga", 0.1667, 0.6683, 0.5367], ["Ga", 0.3345, 0.9998, 0.5371], ["Ga", 0.1674, 0.1681, 0.5361], ["Ga", 0.333, 0.5013, 0.5354], ["Ga", 0.4991, 0.8339, 0.5361], ["Ga", 0.5, 0.3319, 0.535], ["Ga", 0.6676, 0.6677, 0.535], ["Ga", 0.8337, 0.0008, 0.5357], ["Ga", 0.667, 0.1659, 0.5366], ["Ga", 0.8319, 0.4991, 0.5365], ["Ga", 0.0009, 0.8338, 0.5365], ["Ga", 0.0002, 0.3338, 0.5367], ["N", 0.0, 0.5, 0.5225], ["N", 0.1667, 0.8333, 0.5225], ["N", 0.0, 0.0, 0.5225], ["N", 0.1667, 0.3333, 0.5225], ["N", 0.3333, 0.6667, 0.5225], ["N", 0.3333, 0.1667, 0.5225], ["N", 0.5, 0.5, 0.5225], ["N", 0.6667, 0.8333, 0.5225], ["N", 0.5, 0.0, 0.5225], ["N", 0.6667, 0.3333, 0.5225], ["N", 0.8333, 0.6667, 0.5225], ["N", 0.8333, 0.1667, 0.5225], ["Ga", 0.0, 0.5, 0.4813], ["Ga", 0.1667, 0.8333, 0.4813], ["Ga", 0.0, 0.0, 0.4813], ["Ga", 0.1667, 0.3333, 0.4813], ["Ga", 0.3333, 0.6667, 0.4813], ["Ga", 0.3333, 0.1667, 0.4813], ["Ga", 0.5, 0.5, 0.4813], ["Ga", 0.6667, 0.8333, 0.4813], ["Ga", 0.5, 0.0, 0.4813], ["Ga", 0.6667, 0.3333, 0.4813], ["Ga", 0.8333, 0.6667, 0.4813], ["Ga", 0.8333, 0.1667, 0.4813], ["N", 0.1667, 0.6667, 0.4679], ["N", 0.3333, 1.0, 0.4679], ["N", 0.1667, 0.1667, 0.4679], ["N", 0.3333, 0.5, 0.4679], ["N", 0.5, 0.8333, 0.4679], ["N", 0.5, 0.3333, 0.4679], ["N", 0.6667, 0.6667, 0.4679], ["N", 0.8333, 1.0, 0.4679], ["N", 0.6667, 0.1667, 0.4679], ["N", 0.8333, 0.5, 0.4679], ["N", 0.0, 0.8333, 0.4679], ["N", 1.0, 0.3333, 0.4679], ["Ga", 0.1667, 0.6667, 0.4267], ["Ga", 0.3333, 1.0, 0.4267], ["Ga", 0.1667, 0.1667, 0.4267], ["Ga", 0.3333, 0.5, 0.4267], ["Ga", 0.5, 0.8333, 0.4267], ["Ga", 0.5, 0.3333, 0.4267], ["Ga", 0.6667, 0.6667, 0.4267], ["Ga", 0.8333, 1.0, 0.4267], ["Ga", 0.6667, 0.1667, 0.4267], ["Ga", 0.8333, 0.5, 0.4267], ["Ga", 0.0, 0.8333, 0.4267], ["Ga", 1.0, 0.3333, 0.4267], ["N", 0.0, 0.5, 0.4132], ["N", 0.1667, 0.8333, 0.4132], ["N", 0.0, 0.0, 0.4132], ["N", 0.1667, 0.3333, 0.4132], ["N", 0.3333, 0.6667, 0.4132], ["N", 0.3333, 0.1667, 0.4132], ["N", 0.5, 0.5, 0.4132], ["N", 0.6667, 0.8333, 0.4132], ["N", 0.5, 0.0, 0.4132], ["N", 0.6667, 0.3333, 0.4132], ["N", 0.8333, 0.6667, 0.4132], ["N", 0.8333, 0.1667, 0.4132], ["Ga", 0.0, 0.5, 0.372], ["Ga", 0.1667, 0.8333, 0.372], ["Ga", 0.0, 0.0, 0.372], ["Ga", 0.1667, 0.3333, 0.372], ["Ga", 0.3333, 0.6667, 0.372], ["Ga", 0.3333, 0.1667, 0.372], ["Ga", 0.5, 0.5, 0.372], ["Ga", 0.6667, 0.8333, 0.372], ["Ga", 0.5, 0.0, 0.372], ["Ga", 0.6667, 0.3333, 0.372], ["Ga", 0.8333, 0.6667, 0.372], ["Ga", 0.8333, 0.1667, 0.372], ["N", 0.1667, 0.6667, 0.3585], ["N", 0.3333, 1.0, 0.3585], ["N", 0.1667, 0.1667, 0.3585], ["N", 0.3333, 0.5, 0.3585], ["N", 0.5, 0.8333, 0.3585], ["N", 0.5, 0.3333, 0.3585], ["N", 0.6667, 0.6667, 0.3585], ["N", 0.8333, 1.0, 0.3585], ["N", 0.6667, 0.1667, 0.3585], ["N", 0.8333, 0.5, 0.3585], ["N", 0.0, 0.8333, 0.3585], ["N", 1.0, 0.3333, 0.3585], ["H", 0.3333, 1.0, 0.337], ["H", 0.1667, 0.1667, 0.337], ["H", 0.3333, 0.5, 0.337], ["H", 0.5, 0.8333, 0.337], ["H", 0.6667, 0.6667, 0.337], ["H", 0.6667, 0.1667, 0.337], ["H", 0.8333, 0.5, 0.337], ["H", 0.0, 0.8333, 0.337], ["H", 1.0, 0.3333, 0.337], ["Ga", 0.9979, 0.5009, 0.999], ["Ga", 0.1682, 0.8335, 0.0013], ["Ga", 0.0034, 0.9985, 0.9991], ["Ga", 0.1648, 0.3294, 0.0005], ["Ga", 0.3275, 0.6608, 0.0011], ["Ga", 0.3342, 0.1633, 0.9988], ["Ga", 0.4944, 0.4954, 0.0011], ["Ga", 0.6635, 0.8279, 0.0009], ["Ga", 0.5052, 0.9998, 0.0014], ["Ga", 0.6682, 0.3268, 0.999], ["Ga", 0.8265, 0.6581, 0.9998], ["Ga", 0.8341, 0.1633, 0.0012], ["N", 0.1631, 0.6646, 0.014], ["N", 0.3367, 0.9976, 0.0141], ["N", 0.1671, 0.1649, 0.0139], ["N", 0.3287, 0.4954, 0.0144], ["N", 0.4959, 0.8263, 0.0138], ["N", 0.5022, 0.3312, 0.0122], ["N", 0.6638, 0.6621, 0.014], ["N", 0.8339, 0.9944, 0.0131], ["N", 0.6705, 0.1667, 0.0151], ["N", 0.8316, 0.4963, 0.0134], ["N", 0.9957, 0.8283, 0.0123], ["N", 0.0004, 0.3355, 0.0129], ["Ga", 0.1659, 0.6662, 0.0548], ["Ga", 0.3342, 0.0002, 0.0547], ["Ga", 0.1671, 0.1666, 0.0545], ["Ga", 0.3325, 0.4993, 0.0551], ["Ga", 0.4993, 0.8325, 0.0548], ["Ga", 0.5005, 0.3325, 0.0539], ["Ga", 0.6666, 0.6662, 0.0548], ["Ga", 0.8338, 0.9992, 0.0544], ["Ga", 0.6673, 0.1673, 0.0552], ["Ga", 0.8331, 0.4992, 0.0544], ["Ga", 0.9989, 0.8328, 0.0542], ["Ga", 0.0004, 0.3344, 0.0543], ["N", 0.0, 0.5, 0.0682], ["N", 0.1667, 0.8333, 0.0682], ["N", 0.0, 0.0, 0.0682], ["N", 0.1667, 0.3333, 0.0682], ["N", 0.3333, 0.6667, 0.0682], ["N", 0.3333, 0.1667, 0.0682], ["N", 0.5, 0.5, 0.0682], ["N", 0.6667, 0.8333, 0.0682], ["N", 0.5, 0.0, 0.0682], ["N", 0.6667, 0.3333, 0.0682], ["N", 0.8333, 0.6667, 0.0682], ["N", 0.8333, 0.1667, 0.0682], ["Ga", 0.0, 0.5, 0.1094], ["Ga", 0.1667, 0.8333, 0.1094], ["Ga", 0.0, 0.0, 0.1094], ["Ga", 0.1667, 0.3333, 0.1094], ["Ga", 0.3333, 0.6667, 0.1094], ["Ga", 0.3333, 0.1667, 0.1094], ["Ga", 0.5, 0.5, 0.1094], ["Ga", 0.6667, 0.8333, 0.1094], ["Ga", 0.5, 0.0, 0.1094], ["Ga", 0.6667, 0.3333, 0.1094], ["Ga", 0.8333, 0.6667, 0.1094], ["Ga", 0.8333, 0.1667, 0.1094], ["N", 0.1667, 0.6667, 0.1228], ["N", 0.3333, 1.0, 0.1228], ["N", 0.1667, 0.1667, 0.1228], ["N", 0.3333, 0.5, 0.1228], ["N", 0.5, 0.8333, 0.1228], ["N", 0.5, 0.3333, 0.1228], ["N", 0.6667, 0.6667, 0.1228], ["N", 0.8333, 1.0, 0.1228], ["N", 0.6667, 0.1667, 0.1228], ["N", 0.8333, 0.5, 0.1228], ["N", 0.0, 0.8333, 0.1228], ["N", 1.0, 0.3333, 0.1228], ["Ga", 0.1667, 0.6667, 0.164], ["Ga", 0.3333, 1.0, 0.164], ["Ga", 0.1667, 0.1667, 0.164], ["Ga", 0.3333, 0.5, 0.164], ["Ga", 0.5, 0.8333, 0.164], ["Ga", 0.5, 0.3333, 0.164], ["Ga", 0.6667, 0.6667, 0.164], ["Ga", 0.8333, 1.0, 0.164], ["Ga", 0.6667, 0.1667, 0.164], ["Ga", 0.8333, 0.5, 0.164], ["Ga", 0.0, 0.8333, 0.164], ["Ga", 1.0, 0.3333, 0.164], ["N", 0.0, 0.5, 0.1775], ["N", 0.1667, 0.8333, 0.1775], ["N", 0.0, 0.0, 0.1775], ["N", 0.1667, 0.3333, 0.1775], ["N", 0.3333, 0.6667, 0.1775], ["N", 0.3333, 0.1667, 0.1775], ["N", 0.5, 0.5, 0.1775], ["N", 0.6667, 0.8333, 0.1775], ["N", 0.5, 0.0, 0.1775], ["N", 0.6667, 0.3333, 0.1775], ["N", 0.8333, 0.6667, 0.1775], ["N", 0.8333, 0.1667, 0.1775], ["Ga", 0.0, 0.5, 0.2187], ["Ga", 0.1667, 0.8333, 0.2187], ["Ga", 0.0, 0.0, 0.2187], ["Ga", 0.1667, 0.3333, 0.2187], ["Ga", 0.3333, 0.6667, 0.2187], ["Ga", 0.3333, 0.1667, 0.2187], ["Ga", 0.5, 0.5, 0.2187], ["Ga", 0.6667, 0.8333, 0.2187], ["Ga", 0.5, 0.0, 0.2187], ["Ga", 0.6667, 0.3333, 0.2187], ["Ga", 0.8333, 0.6667, 0.2187], ["Ga", 0.8333, 0.1667, 0.2187], ["N", 0.1667, 0.6667, 0.2322], ["N", 0.3333, 1.0, 0.2322], ["N", 0.1667, 0.1667, 0.2322], ["N", 0.3333, 0.5, 0.2322], ["N", 0.5, 0.8333, 0.2322], ["N", 0.5, 0.3333, 0.2322], ["N", 0.6667, 0.6667, 0.2322], ["N", 0.8333, 1.0, 0.2322], ["N", 0.6667, 0.1667, 0.2322], ["N", 0.8333, 0.5, 0.2322], ["N", 0.0, 0.8333, 0.2322], ["N", 1.0, 0.3333, 0.2322], ["H", 0.3333, 1.0, 0.2537], ["H", 0.1667, 0.1667, 0.2537], ["H", 0.3333, 0.5, 0.2537], ["H", 0.5, 0.8333, 0.2537], ["H", 0.6667, 0.6667, 0.2537], ["H", 0.6667, 0.1667, 0.2537], ["H", 0.8333, 0.5, 0.2537], ["H", 0.0, 0.8333, 0.2537], ["H", 1.0, 0.3333, 0.2537], ["O", 0.7612, 0.6523, 0.8583], ["O", 0.3282, 0.1344, 0.962], ["Be", 0.9162, 0.1478, 0.7544], ["O", 0.6234, 0.6082, 0.912], ["Al", 0.7513, 0.1755, 0.724], ["O", 0.2186, 0.4068, 0.6286], ["O", 0.2296, 0.9809, 0.9113], ["Al", 0.7842, 0.4244, 0.7024], ["O", 0.5983, 0.0105, 0.7294], ["O", 0.0639, 0.2439, 0.7662], ["O", 0.8843, 0.8362, 0.9071], ["O", 0.5778, 0.0131, 0.9663], ["Al", 0.6105, 0.9121, 0.886], ["O", 0.7882, 0.7149, 0.7672], ["O", 0.3347, 0.9527, 0.7315], ["Al", 0.0399, 0.0802, 0.7036], ["Al", 0.0137, 0.1651, 0.9465], ["O", 0.7641, 0.1927, 0.6832], ["Be", 0.6944, 0.7061, 0.7931], ["O", 0.4811, 0.1291, 0.6735], ["Be", 0.6069, 0.9077, 0.9492], ["Al", 0.6386, 0.6507, 0.64], ["Al", 0.287, 0.8673, 0.8936], ["O", 0.5982, 0.4276, 0.7636], ["O", 0.3535, 0.2037, 0.8689], ["Al", 0.0385, 0.5333, 0.7369], ["Al", 0.7139, 0.1554, 0.9435], ["O", 0.7115, 0.3165, 0.961], ["Al", 0.5583, 0.8517, 0.7118], ["Al", 0.3096, 0.49, 0.9466], ["Be", 0.9162, 0.9775, 0.8932], ["Al", 0.9598, 0.2756, 0.6886], ["Al", 0.869, 0.1877, 0.889], ["O", 0.8243, 0.5882, 0.7204], ["O", 0.1045, 0.7059, 0.7249], ["O", 0.316, 0.679, 0.6314], ["O", 0.3391, 0.5176, 0.9119], ["O", 0.3096, 0.3826, 0.7808], ["O", 0.0085, 0.5396, 0.6305], ["Al", 0.2161, 0.3627, 0.7482], ["Al", 0.1662, 0.0372, 0.6451], ["Al", 0.6381, 0.6443, 0.9473], ["O", 0.6717, 0.7981, 0.7213], ["Al", 0.3367, 0.0425, 0.6993], ["Al", 0.4698, 0.985, 0.7552], ["Al", 0.3845, 0.3318, 0.8449], ["O", 0.015, 0.105, 0.815], ["O", 0.8477, 0.9876, 0.7671], ["O", 0.3724, 0.4776, 0.7239], ["Be", 0.3213, 0.5862, 0.7261], ["Al", 0.0684, 0.1708, 0.8492], ["O", 0.1689, 0.8331, 0.9621], ["Al", 0.2133, 0.0463, 0.8774], ["Al", 0.6269, 0.6598, 0.8411], ["O", 0.3215, 0.1729, 0.6292], ["Al", 0.5559, 0.2292, 0.807], ["O", 0.1811, 0.0474, 0.6822], ["O", 0.4921, 0.6325, 0.6617], ["O", 0.8153, 0.2146, 0.7595], ["O", 0.4657, 0.3154, 0.814], ["O", 0.7864, 0.0089, 0.8772], ["O", 0.1784, 0.5053, 0.7425], ["O", 0.2094, 0.7166, 0.9122], ["Be", 0.1554, 0.8142, 0.6627], ["Al", 0.4792, 0.5816, 0.8897], ["Al", 0.7744, 0.5548, 0.7569], ["O", 0.0439, 0.0267, 0.96], ["O", 0.0561, 0.0419, 0.8719], ["O", 0.7324, 0.8196, 0.816], ["O", 0.751, 0.4575, 0.6689], ["O", 0.4999, 0.0701, 0.8276], ["Al", 0.4817, 0.2569, 0.6508], ["O", 0.9929, 0.3499, 0.808], ["Al", 0.5337, 0.2706, 0.7453], ["O", 0.2213, 0.3099, 0.8345], ["O", 0.7399, 0.308, 0.8093], ["Be", 0.4111, 0.9956, 0.8537], ["Al", 0.1326, 0.2902, 0.8005], ["O", 0.8129, 0.5114, 0.9078], ["Al", 0.8449, 0.9904, 0.8046], ["O", 0.9928, 0.5436, 0.9596], ["O", 0.513, 0.488, 0.6242], ["O", 0.8619, 0.1587, 0.9628], ["Al", 0.8202, 0.4856, 0.9444], ["Al", 0.4968, 0.7991, 0.6466], ["Al", 0.871, 0.3495, 0.7836], ["O", 0.5083, 0.1486, 0.772], ["O", 0.6703, 0.289, 0.7242], ["O", 0.7671, 0.6039, 0.9617], ["O", 0.6078, 0.2719, 0.6271], ["O", 0.6458, 0.8004, 0.9615], ["O", 0.1637, 0.3282, 0.9604], ["Al", 0.6101, 0.079, 0.663], ["Al", 0.3489, 0.3282, 0.7065], ["O", 0.4062, 0.349, 0.6709], ["Al", 0.5829, 0.9936, 0.8097], ["O", 0.4635, 0.9379, 0.8788], ["O", 0.4029, 0.2153, 0.7198], ["O", 0.2704, 0.8638, 0.6837], ["O", 0.9624, 0.8971, 0.7188], ["Al", 0.8548, 0.2659, 0.8348], ["O", 0.1644, 0.8804, 0.6324], ["O", 0.809, 0.2695, 0.9156], ["O", 0.0, 0.7196, 0.673], ["O", 0.9294, 0.4038, 0.7117], ["O", 0.4719, 0.5189, 0.963], ["O", 0.2786, 0.6249, 0.9627], ["O", 0.5678, 0.9075, 0.6764], ["O", 0.9977, 0.1447, 0.6727], ["O", 0.1095, 0.4327, 0.6753], ["O", 0.5564, 0.7454, 0.8716], ["O", 0.8002, 0.6566, 0.6296], ["Al", 0.1876, 0.9942, 0.9462], ["O", 0.3763, 0.7381, 0.7179], ["O", 0.5295, 0.9725, 0.6304], ["O", 0.0182, 0.0279, 0.6284], ["O", 0.9091, 0.5052, 0.7647], ["O", 0.49, 0.8933, 0.7826], ["O", 0.1761, 0.2356, 0.7184], ["O", 0.2516, 0.924, 0.8609], ["O", 0.8575, 0.1561, 0.6289], ["Al", 0.9809, 0.7457, 0.7098], ["Be", 0.7927, 0.3693, 0.8928], ["Al", 0.7918, 0.6678, 0.8934], ["O", 0.6425, 0.8004, 0.6261], ["O", 0.9729, 0.1404, 0.912], ["Al", 0.8874, 0.5835, 0.6501], ["Al", 0.3767, 0.4596, 0.6486], ["Al", 0.1626, 0.6793, 0.9463], ["Be", 0.2699, 0.8023, 0.7149], ["Be", 0.9473, 0.1069, 0.6429], ["O", 0.5695, 0.5807, 0.8056], ["O", 0.6405, 0.9799, 0.9215], ["O", 0.7563, 0.078, 0.8188], ["O", 0.4798, 0.4997, 0.8586], ["Al", 0.1533, 0.5179, 0.6443], ["O", 0.909, 0.143, 0.7196], ["Al", 0.812, 0.8526, 0.743], ["O", 0.9791, 0.2547, 0.8595], ["O", 0.7815, 0.2896, 0.8662], ["Be", 0.4697, 0.4336, 0.7915]]}, "definitions": "The barrier for holes is the channel's valence edge less the insulator's, and that for electrons is the insulator's conduction edge less the channel's. By our own rule, the glass's valence edge passes over one filled level for every 20 anions, which in oxides usually puts it 0.2 to 0.7 eV under the highest, and with nitrogen can put it further. Its conduction edge passes over up to as many empty levels that are spread over fewer than ten atoms.", "run_times": ["r²SCAN and HSE06 on the channel's crystal (4 atoms): 11 s on 16 vCPUs (Intel Xeon).", "melt, quench and vibrations of the glass with PET-MAD, 6 runs (132 atoms): 2,837 to 5,105 s each on 4 vCPUs (AMD EPYC).", "r²SCAN relaxation of the glass in the DFT code, 6 runs (132 atoms): 118 to 275 s each on 16 vCPUs (AMD EPYC).", "levels of the glass in the DFT code, once with HSE06 and twice with dielectric-dependent PBE0, 6 runs (132 atoms): 145 to 341 s each on 16 vCPUs (AMD EPYC, Intel Xeon).", "melt and quench of the insulator on the channel with PET-MAD, 10 runs (309 atoms): 724 to 2,104 s each on 16 vCPUs (AMD EPYC, Intel Xeon).", "r²SCAN relaxation of the stack in the DFT code, 10 runs (399 atoms): 314 to 657 s each on 16 vCPUs (AMD EPYC, Intel Xeon)."]}